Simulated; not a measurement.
{"formula": "Rb2SiBr6", "space_group": "Fm-3m", "property": "Bader charges", "method": {"name": "r²SCAN+rVV10, with Bader's analysis of the density", "program": "our DFT code", "known_error": "In our tests on over 100 crystals, our DFT code's and VASP's mean charges of an element differed by 0.01 e in the median, and by about 0.3 e at most, in perchlorates, where our DFT code's match a calculation with all the electrons."}, "notes": ["A Bader charge is not an oxidation state: in a salt it's usually smaller, and in an alloy it also counts how the atoms share the space.", "Our own script averages the atoms' charges, and gives any maximum of the density on a bond between two like atoms of a non-metal or metalloid to those atoms.", "The remaining notes are on the crystal's structure and ground state.", "The gap of a halide in r²SCAN+rVV10 is typically 25 to 35% too narrow, by our tests."], "structure": {"cell": {"a": 10.298}, "sites": [["Rb", "8c", 0.25, 0.25, 0.25], ["Si", "4a", 0, 0, 0], ["Br", "24e", 0.2344, 0, 0]], "relaxed_in": "r²SCAN+rVV10", "starting_structure": "a calculated one from the Alexandria database"}, "values": {"mean_charges_e": {"Rb": 0.86, "Si": 2.36, "Br": -0.68}, "mean_basin_volumes_Å3": {"Rb": 27.4, "Si": 6.5, "Br": 35.2}}, "ground_state": {"method": "r²SCAN+rVV10", "program": "our DFT code", "energy_above_hull_meV_per_atom": 26, "magnetic_order": "none"}, "run_times": {"this_property": ["Our DFT code, r²SCAN+rVV10 single point with Bader charges (9 atoms, 5×5×5 k-mesh): 25 s on 4 vCPUs (Intel Xeon)."]}}